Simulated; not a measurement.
{"formula": "TaRu2Zn", "space_group": "P4/mmm", "property": "orbital make-up of the electronic states", "method": {"name": "r²SCAN, with Löwdin's projections of the states", "program": "our DFT code", "known_error": "In our tests on 61 crystals, our DFT code and VASP agreed within 0.05 eV on a centre and 1 point on a share nine times in ten, but another choice of orbitals often changes a share by 10 to 60% of itself, and typically moves a centre by 0.1 eV, or by 0.3 for an early metal's d and 0.7 for a metal's p."}, "notes": ["Our DFT code projects the states on free atoms' orbitals, made orthogonal by Löwdin's method, and our own script averages over energy, so counts and shares are approximate.", "A shell's centre is the mean energy of the middle 80% of its filled states, over all its element's atoms, and its marks are the means around their 10% and 90% points. Its count includes its share of the bonds, so a formally empty shell has one too.", "In our tests against measurement (in arXiv:1505.05245 and arXiv:2007.11150), r²SCAN put the d states of Zn and Cd 1.6 to 3.2 eV too high.", "Energies are from the Fermi level, and states are counted down to −12 eV, or −17 for Ta 5d and Zn 3d. A shell may have gaps between its marks, so its centre is a mean and needn't be a level. Weight in a distant band can pull a mark far out, and the centre too.", "Densities of states are of both spins, and are converged to about 5%, except beside narrow peaks and in dips. Those at the Fermi level are averaged over about 0.1 eV, so beside a steep edge they take in its tail.", "The rest of the states lies in shells that aren't named, such as most elements' outer s, or in no orbital, as between the atoms. Most metals' empty p shells aren't projected on, so their neighbours' counts and shares take in part of that weight.", "These states are calculated without spin–orbit coupling, which would split Ta 5d."], "structure": {"cell": {"a": 3.125, "c": 5.944}, "sites": [["Ta", "1a", 0, 0, 0], ["Ru", "2h", 0.5, 0.5, 0.2563], ["Zn", "1b", 0, 0, 0.5]], "relaxed_in": "r²SCAN", "starting_structure": "a calculated one from the Open Quantum Materials Database"}, "values": {"filled_shells": {"Ta 5d": {"electrons_per_atom": 3.8, "centre_eV": -3.02, "lower_mark_eV": -4.9, "upper_mark_eV": -1.0}, "Ru 4d": {"electrons_per_atom": 7.5, "centre_eV": -2.29, "lower_mark_eV": -4.7, "upper_mark_eV": -0.6}, "Zn 3d": {"electrons_per_atom": 9.9, "centre_eV": -6.9, "lower_mark_eV": -7.1, "upper_mark_eV": -6.1}}, "states_at_the_fermi_level_per_eV_per_atom": 0.5, "mean_states_per_eV_per_atom_in_ranges_from_the_fermi_level": {"−1.5 to 0 eV": 1.03, "−0.3 to 0 eV": 0.77, "0 to 0.3 eV": 0.33, "0 to 1.5 eV": 0.33}, "shares_at_the_fermi_level_percent": {"Ru 4d": 60, "Ta 5d": 18, "Zn 3d": 1, "the rest": 21}, "states_at_the_fermi_level_per_eV_per_atom_of_its_element": {"Ta 5d": 0.36, "Ru 4d": 0.6, "Zn 3d": 0.023}}, "ground_state": {"method": "r²SCAN", "program": "our DFT code", "energy_above_hull_meV_per_atom": 0, "magnetic_order": "none"}, "notes_on_the_results": {"notes": ["Within 1.5 eV of the Fermi level the density of states, per eV and atom and averaged over about 0.1 eV, is highest (1.66) at −0.85 eV. It stays above half of that from −1.23 to −0.18 eV. Within 1.5 eV of the Fermi level it is lowest (0.12) at +0.85 eV."]}, "run_times": {"this_property": ["Our DFT code, r²SCAN single point with density of states (4 atoms, 726 k-points, 4,851-point k-mesh for the density of states): 21 s on 4 vCPUs (AMD EPYC)."]}}